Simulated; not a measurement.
{"formula": "CsTcH2Br8", "space_group": "P-1", "property": "relaxed structure and formation energy", "method": {"name": "r²SCAN+rVV10", "program": "dft"}, "notes": ["The hull is built from a list of measured and predicted phases of these elements, in the same method. Most of those were relaxed by a learned potential and then loosely by DFT, which in a few left the potential's cell as it was.", "In our tests the cohesive energies of 22 transition metals missed by 0.4 eV per atom on average, and a compound carries its elements' errors in proportion.", "The density takes Tc's mass number as 98.", "A label such as Br1 counts that element's sites, in the structure's order.", "The formation energy is relative to bcc Cs, hcp Tc, H₂ molecules and solid Br₂.", "Our list of phases has no other structure of this formula, so none was compared.", "Technetium has no stable isotope, so this crystal is radioactive.", "Its gap is called direct or indirect in the zone of the magnetic cell, which is twice as large as the crystal's primitive cell and folds its bands.", "Without a U, the gap in r²SCAN+rVV10 of a compound with moments on an open d shell can be several times too narrow.", "r²SCAN+rVV10 can choose the wrong magnetic order, or give one to a crystal that really has none."], "structure": {"cell": {"a": 6.408, "b": 6.605, "c": 9.385, "alpha": 82.4, "beta": 74.78, "gamma": 61.39}, "sites": [["Cs", "1a", 0, 0, 0], ["Tc", "1f", 0.5, 0, 0.5], ["H", "2i", 0.3933, 0.3263, 0.1489], ["Br", "2i", 0.1616, 0.3008, 0.6745], ["Br", "2i", 0.1977, 1.0017, 0.3772], ["Br", "2i", 0.33, 0.333, 0.0064], ["Br", "2i", 0.4646, 0.682, 0.6688]], "relaxed_in": "r²SCAN+rVV10", "before_relaxation": {"source": "a calculated one from the Alexandria database", "space_group": "P-1", "cell": {"a": 6.702, "b": 7.173, "c": 9.692, "alpha": 83.21, "beta": 74.9, "gamma": 64.73}, "sites": [["Cs", "1a", 0, 0, 0], ["Tc", "1f", 0.5, 0, 0.5], ["H", "2i", 0.3881, 0.3073, 0.1529], ["Br", "2i", 0.1694, 0.2667, 0.6589], ["Br", "2i", 0.2385, 0.9628, 0.3779], ["Br", "2i", 0.3214, 0.3291, 0.014], ["Br", "2i", 0.4613, 0.7144, 0.6735]]}}, "values": {"formation_energy_eV_per_atom": -0.661, "energy_above_hull_meV_per_atom": 58, "cohesive_energy_eV_per_atom": 2.66, "band_gap_eV": 0.17, "gap_is_direct": true, "least_direct_gap_eV": 0.17, "density_g_per_cm3": 4.3, "volume_Å3_per_atom": 28.04, "magnetic_order": "antiferromagnetic", "kind_of_order_is_decided_in_this_method": true, "net_moment_μB_per_formula_unit": 0.0, "dimensions_of_bonding": 3, "is_polar": false, "nearest_neighbours_Å": {"H–Br": 1.49, "Tc–Br": 2.49, "Cs–Br": 3.61}, "neighbours": {"Cs": "12 Br at 3.61 to 4.06 Å [CsBr₁₂ cuboctahedron]", "Tc": "6 Br (2 at 2.49, 2 at 2.50 and 2 at 2.52 Å) [TcBr₆ octahedron]", "H": "1 Br at 1.49 Å, facing 1 Br at 2.12 Å (Br–H···Br 171°)", "Br1": "1 Tc at 2.49 Å and 1 Cs at 3.61 Å", "Br2": "1 Tc at 2.50 Å, 1 Br at 2.95 Å (Tc–Br–Br 105°) and 1 Cs at 4.06 Å", "Br3": "1 H at 1.49 Å and 3 Cs (1 at 3.72, 1 at 3.76 and 1 at 3.87 Å)", "Br4": "1 H at 2.12 Å (bonded to another atom), 1 Tc at 2.52 Å and 1 Cs at 3.72 Å"}, "lowest_mixture_of_other_formulas": [{"formula": "Cs2TcBr6", "space_group": "Fm-3m", "share_of_atoms": 0.375, "formation_energy_eV_per_atom": -1.366, "structure_is_by_analogy": true}, {"formula": "HBr", "space_group": "Cmc2_1", "share_of_atoms": 0.333, "formation_energy_eV_per_atom": -0.264, "structure_is_from": "the Materials Project"}, {"formula": "TcBr4", "space_group": "Pbca", "share_of_atoms": 0.208, "formation_energy_eV_per_atom": -0.566, "structure_is_from": "the Materials Project"}, {"formula": "Br2", "share_of_atoms": 0.083}], "energy_above_that_mixture_meV_per_atom": 58}, "notes_on_the_results": {"notes": ["DFT reaches this structure both by itself and after a learned potential has taken the relaxation's first steps. No distortion of lower symmetry was looked for, except any that an order of spins or orbitals brings, so the crystal may be unstable against one."], "on_the_method": {"known_error": "On compounds with a large volume per atom in our tests, it missed measured formation enthalpies by 0.06 eV per atom and volumes by 1.7% on average. Its competing phases and elements may have used any of our builds. Put on one zero, their energies agreed within 0.13 meV per atom in nine of ten, but about one magnetic run in fifty ended in another state."}}, "run_times": {"relaxation_and_ground_state": ["The learned potential PET-MAD, first guess at the structure, which DFT may not use (12 atoms): 16 s on 4 vCPUs (Intel Xeon).", "r²SCAN+rVV10 single point, 27 runs: from 8 s (12 atoms, 80 k-points, spin-polarised, light settings) to 70 s (24 atoms, 144 k-points, spin-polarised) on 16 vCPUs, summing to 9.1 min.", "r²SCAN+rVV10 relaxation, 3 runs (12 atoms, spin-polarised): from 22 s (60 k-points, 2 steps) to 95 s (120 k-points, 10 steps) on 16 vCPUs (Intel Xeon), summing to 2.4 min.", "r²SCAN+rVV10 single point with band energies, 3 runs (24 atoms, 144 k-points, spin-polarised): from 97 s (bands at 15 k-points) to 3.0 min (bands at 147 k-points) on 16 vCPUs (Intel Xeon), summing to 6.2 min.", "Together these used 4.7 vCPU-hours."]}}